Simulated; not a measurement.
{"formula": "Sr2Pd2Ge3", "space_group": "Cmcm", "property": "plasma frequency and Fermi velocity", "method": {"name": "r²SCAN", "program": "The DFT code and BoltzTraP2 26.3.1", "known_error": "In our tests on 28 metals, its plasma frequencies missed the measured ones by 13% in the median and were mostly too high, most of all in the magnets Fe and FeSn, at 1.7 and 2.6 times the measured."}, "notes": ["BoltzTraP2 interpolated the bands from 2261 irreducible k-points. The sums over the Fermi surface are at 300 K, without spin–orbit coupling. The plasma frequency is Drude's, unscreened. All electrons are taken to have one mean free path λ, which isn't calculated. Correlations that make electrons heavier are left out."], "values": {"plasma_frequency_eV": 2.64, "rms_fermi_velocity_1e5_m_per_s": 3.56, "resistivity_times_mean_free_path_1e-16_ohm_m2": 27.2, "lowest_plasma_frequency_eV": 1.75, "highest_plasma_frequency_eV": 3.08, "resistivity_times_mean_free_path_along_best_axis_1e-16_ohm_m2": 21.1, "resistivity_times_mean_free_path_along_worst_axis_1e-16_ohm_m2": 58.8}, "structure": {"cell": {"a": 4.472, "b": 18.712, "c": 7.203}, "sites": [["Sr", "4c", 0, 0.061, 0.25], ["Sr", "4c", 0, 0.8429, 0.25], ["Pd", "8f", 0, 0.3051, 0.551], ["Ge", "4c", 0, 0.2276, 0.25], ["Ge", "8f", 0, 0.4403, 0.075]], "relaxed_in": "r²SCAN", "starting_structure": "a calculated one from the Alexandria database"}, "ground_state": {"method": "r²SCAN", "program": "dft", "energy_above_hull_meV_per_atom": 95, "magnetic_order": "none"}, "notes_on_the_results": {"notes": ["The plasma frequency is 3.08 eV along a, 2.90 along c and 1.75 along b, with a root mean square of 2.64. On their own k-mesh, these sums have 0.45 states per eV and atom at the Fermi level.", "The resistivity times λ is 21.1 × 10⁻¹⁶ Ω m² along a, 21.9 along c and 58.8 along b, with a harmonic mean of 27.2."]}, "run_times": {"this_property": ["r²SCAN single point with band energies, 10 runs (14 atoms, 162 k-points): from 18 s (bands at 62 k-points) to 84 s (bands at 1,131 k-points) on 16 vCPUs, summing to 8.5 min.", "BoltzTraP2, band interpolation and Boltzmann transport, 5 runs (14 atoms): from 3 s (7 bands, 62 irreducible k-points) to 33 s (8 bands, 2,261 irreducible k-points) on 4 vCPUs (AMD EPYC), summing to 48 s.", "Together these used 2.3 vCPU-hours."]}}